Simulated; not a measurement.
{"formula": "La5In4Sn", "space_group": "P4/mmm", "property": "plasma frequency and Fermi velocity", "method": {"name": "r²SCAN", "program": "The DFT code and BoltzTraP2 26.3.1", "known_error": "In our tests on 28 metals, its plasma frequencies missed the measured ones by 13% in the median and were mostly too high, most of all in the magnets Fe and FeSn, at 1.7 and 2.6 times the measured."}, "notes": ["BoltzTraP2 interpolated the bands from 1156 irreducible k-points. The sums over the Fermi surface are at 300 K, without spin–orbit coupling. The plasma frequency is Drude's, unscreened. All electrons are taken to have one mean free path λ, which isn't calculated. Correlations that make electrons heavier are left out."], "values": {"plasma_frequency_eV": 2.93, "rms_fermi_velocity_1e5_m_per_s": 3.81, "resistivity_times_mean_free_path_1e-16_ohm_m2": 30.0, "lowest_plasma_frequency_eV": 2.86, "highest_plasma_frequency_eV": 2.97, "resistivity_times_mean_free_path_along_best_axis_1e-16_ohm_m2": 26.7, "resistivity_times_mean_free_path_along_worst_axis_1e-16_ohm_m2": 39.9}, "structure": {"cell": {"a": 4.062, "c": 18.771}, "sites": [["La", "1a", 0, 0, 0], ["La", "2g", 0, 0, 0.2029], ["La", "2g", 0, 0, 0.4072], ["In", "2h", 0.5, 0.5, 0.1015], ["In", "2h", 0.5, 0.5, 0.3021], ["Sn", "1d", 0.5, 0.5, 0.5]], "relaxed_in": "r²SCAN", "starting_structure": "a calculated one from the Alexandria database"}, "ground_state": {"method": "r²SCAN", "program": "dft", "energy_above_hull_meV_per_atom": 63, "magnetic_order": "none"}, "notes_on_the_results": {"notes": ["The plasma frequency is 2.97 eV in the ab plane and 2.86 along c, with a root mean square of 2.93. On their own k-mesh, these sums have 0.70 states per eV and atom at the Fermi level.", "The resistivity times λ is 26.7 × 10⁻¹⁶ Ω m² in the ab plane and 39.9 along c, with a harmonic mean of 30.0."]}, "run_times": {"this_property": ["r²SCAN single point with band energies (10 atoms, 196 k-points, bands at 40 k-points): 17 s on 4 vCPUs (AMD EPYC).", "r²SCAN single point with band energies, 8 runs (10 atoms, 196 k-points): from 11 s (bands at 84 k-points) to 47 s (bands at 1,156 k-points) on 16 vCPUs (AMD EPYC), summing to 3.0 min.", "BoltzTraP2, band interpolation and Boltzmann transport, 5 runs (10 atoms, 12 bands): from 7 s (40 irreducible k-points) to 16 s (1,156 irreducible k-points) on 4 vCPUs (AMD EPYC), summing to 46 s.", "Together these used 52 vCPU-minutes."]}}